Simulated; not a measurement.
{"formula": "Ba4As2P", "space_group": "I-42d", "property": "magnetic ground state among collinear orders", "method": {"name": "r²SCAN+rVV10", "program": "dft", "known_error": "On metals with no moment on V to Ni or in an f shell in our tests, it told rightly whether a magnet has a net moment or is an antiferromagnet in 4 of 7, gave moments to 7 of 18 that have no magnetic order, and made weak magnets' moments several times too large. Its competing phases and elements may have used any of our builds. Put on one zero, their energies agreed within 0.13 meV per atom in nine of ten, but about one magnetic run in fifty ended in another state."}, "notes": ["The moments are spins alone, and a site's is that within a sphere whose radius is about 0.4 of its atom's shortest bond.", "This is the lowest state found from seven collinear starts."], "caution": "Some of these results are doubtful; see the notes after them.", "values": {"magnetic_order": "ferromagnetic", "kind_of_order_is_decided_in_this_method": false, "net_moment_μB_per_formula_unit": 0.58, "magnetisation_T": 0.028, "site_moments_μB": {"As": 0.14, "P": 0.12}, "spin_polarisation_at_fermi_level_percent": -36}, "structure": {"cell": {"a": 9.837, "c": 9.874}, "sites": [["Ba", "16e", 0.07, 0.181, 0.3014], ["As", "8d", 0.376, 0.25, 0.125], ["P", "4a", 0, 0, 0]], "relaxed_in": "r²SCAN+rVV10", "starting_structure": "a calculated one from the Alexandria database"}, "ground_state": {"method": "r²SCAN+rVV10", "program": "dft", "energy_above_hull_meV_per_atom": 53}, "notes_on_the_results": {"notes": ["Its moments are too faint for the states to be ranked, so the kind of order isn't decided.", "The polarisation is averaged over about 0.1 eV, and is negative since it favours the minority spin.", "DFT often gives a metal weak moments that the real one lacks, so this one's may not be real.", "It isn't a half-metal: the majority spin has a gap of 1.43 eV, but the Fermi level lies 0.27 eV below it."]}}